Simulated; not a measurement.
{"formula": "CaRhSn2", "space_group": "Cmcm", "property": "vacancy", "of": {"defect": "Ca vacancy", "charge": 0}, "method": {"name": "r²SCAN supercell, relaxed in a fixed cell", "program": "dft", "known_error": "In 25 pure metals the vacancy's energy was 0.3 eV from the measured one on average and up to 1.1 eV off; no alloy or metallic compound was checked, and of magnetic compounds only two oxides, whose O vacancies were 0.3 and 0.9 eV too high."}, "notes": ["It is in a supercell of 48 atoms that repeats every 10.9 Å.", "In the compound the chemical potential of Ca is at most its element's, and wherever it is lower, the vacancy costs less by as much.", "The values leave out spin–orbit coupling."], "caution": "Some of these results are doubtful; see the notes after them.", "values": {"formation_energy_with_its_atom_put_in_its_element_eV": 2.58, "the_same_with_no_atom_moved_eV": 2.77, "element_as": "fcc Ca (space group Fm-3m)", "change_of_net_moment_muB": 0.0}, "structure": {"cell": {"a": 4.374, "b": 10.904, "c": 7.451}, "sites": [["Ca", "4c", 0, 0.0665, 0.25], ["Rh", "4c", 0, 0.7905, 0.25], ["Sn", "8f", 0, 0.3545, 0.0476]], "relaxed_in": "r²SCAN", "starting_structure": "a calculated one from the Materials Project"}, "ground_state": {"method": "r²SCAN", "program": "dft", "energy_above_hull_meV_per_atom": 0, "magnetic_order": "none"}, "notes_on_the_results": {"notes": ["The energy with no atom moved is rough, since it adds the gain by relaxing as found on the relaxation's coarser k-points.", "Relaxing moves the nearest atoms: 3 Rh by 0.05 Å outwards; 10 Sn by 0.07 Å inwards on average.", "The final run's finer k-points raised the vacancy's energy by 0.10 eV, which is included. A learned potential (PET-OMat) gave DFT its first guess, and found no other low minimum by pushing the atoms around this vacancy."]}, "run_times": {"this_property": ["The learned potential PET-OMat, relaxations of a supercell with a vacancy (47 atoms, 1 defect position): 31 s on 16 vCPUs (AMD EPYC).", "r²SCAN relaxation in a fixed cell, 2 runs (16 k-points, 4 steps): 66 s (48 atoms) and 86 s (47 atoms) on 4 vCPUs.", "r²SCAN single point (47 atoms, 16 k-points, spin-polarised): 5 s on one H100 GPU.", "r²SCAN single point, 5 runs: from 11 s (8 atoms, 96 k-points) to 7.8 min (47 atoms, 144 k-points) on 4 vCPUs, summing to 12 min.", "Together these used 67 vCPU-minutes and 5 s of an H100.", "Its runs, timed or not, include those on the perfect crystal, but not any shared ones behind its element's energy."]}}